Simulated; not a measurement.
{"series": "O between two crystals of Al3Sc(111)", "what_changes": "its amount", "about": "These values are gathered from the members' own records, and the series may have further members that aren't given here. A pair of members is compared in the methods that have both. The methods disagree on it if two put it in opposite orders, each by more than any stated margin, and it's otherwise too close to tell if one is within that margin. Signs are counted likewise. A percentage is null where the mean size is within the margin. Agreement between methods doesn't show that they're right.", "quantities": [{"quantity": "the specific resistance at 300 K, in fΩ m²", "methods_and_checks": ["Landauer transmission at zero bias between perfect leads, by plane-wave DFT, with every method on one structure. The value is 1/G − (1/G₁ + 1/G₂)/2, where G₁ and G₂ are the ballistic conductances of the two leads alone. A join with foreign atoms is in the lowest form that was found with the conductors' faces free to rearrange, and not as a process would leave it. Leads of one conductor are aligned or twinned, so their clean join has no ordinary grain boundary and little or no resistance, whereas two conductors' has its own. Its values can differ twofold between nearly tied forms, or between repeats. This method missed its lab check. On sharp joins of 27 pairs of elemental metals, the main method differed from the resistances measured in cold, mostly sputtered multilayers by a factor of 1.8 on average, with 16 too high, and several off by over threefold. A magnet counted by a quarter of the sum of its two spins' resistances. Without the 4 pairs that mix most in those samples the mean factor was 1.6. Where two pairs' measurements differ by over 75%, it ordered them rightly 83% of the time. Through a layer of h-BN it was many orders of magnitude under the one measurement, whose transferred sheet may not have been in clean contact. We found no usable measurement for a conducting liner, a residue or a compound's join."], "members": [{"member": "about 3 O atoms per nm²", "note": "It has 3.5 per nm². From the bottom up, the repeat's layers of atoms around the O are 9 Al + 3 Sc / 9 Al + 3 Sc / 1 O / 9 Al + 3 Sc + 2 O (over 0.6 Å) / 9 Al + 3 Sc / 9 Al + 3 Sc, with 2.4, 0.8, 1.8, 2.4 and 2.4 Å between their mean heights. The plane there that the fewest bonds between the leads' atoms cross has 93% as many as in the lower crystal, counting a bond as fading from 2.98 to 3.32 Å. Other forms, in r²SCAN: 1.06 (0.00 J/m² higher) and 1.23 (0.04 J/m² higher).", "r²SCAN": 1.18, "PBEsol": 1.17, "LAK": 1.19}, {"member": "about 7.5 O atoms per nm²", "note": "It has 8.1 per nm². From the bottom up, the repeat's layers of atoms around the O are 9 Al + 3 Sc / 9 Al + 4 O + 3 Sc (over 1.1 Å) / 9 Al + 3 O + 3 Sc (over 0.7 Å) / 9 Al + 3 Sc, with 2.6, 2.5 and 2.4 Å between their mean heights. The plane there that the fewest bonds between the leads' atoms cross has 70% as many as in the lower crystal, counting a bond as fading from 2.98 to 3.32 Å. Other forms, in r²SCAN: 2.24 (0.03 J/m² higher) and 2.25 (0.04 J/m² higher).", "r²SCAN": 2.27, "PBEsol": 2.22, "LAK": 2.28}, {"member": "about 15 O atoms per nm²", "note": "It has 15.0 per nm². From the bottom up, the repeat's layers of atoms around the O are 9 Al + 3 Sc / 9 Al / 12 O / 3 Sc / 3 Sc / 1 O / 9 Al / 9 Al + 3 Sc, with 2.4, 0.9, 1.1, 0.7, 0.9, 0.8 and 2.3 Å between their mean heights. The plane there that the fewest bonds between the leads' atoms cross has 12% as many as in the lower crystal, counting a bond as fading from 2.98 to 3.32 Å. Other forms, in r²SCAN: 60.1 (0.03 J/m² higher) and 51.5 (0.05 J/m² higher).", "r²SCAN": 56.5, "PBEsol": 45.6, "LAK": 63.3}, {"member": "about 28 O atoms per nm²", "note": "It has 27.7 per nm². From the bottom up, the repeat's layers of atoms around the O are 9 Al + 3 Sc / 9 Al / 3 O / 9 O / 3 Sc / 3 Sc / 9 O / 3 O / 9 Al / 9 Al + 3 Sc, with 2.4, 0.6, 0.5, 1.1, 0.5, 1.1, 0.5, 0.6 and 2.4 Å between their mean heights. The plane there that the fewest bonds between the leads' atoms cross has 14% as many as in the lower crystal, counting a bond as fading from 2.98 to 3.32 Å. In r²SCAN, PBEsol and LAK: under 1% of the channels pass, so this is tunnelling, for which the method gives only trends and orders of magnitude.", "r²SCAN": 280.0, "PBEsol": 209.0, "LAK": 325.0}], "agreement": {"margin": 0.02, "all methods": {"on_each_member's_sign": {"agree": 4, "disagree": 0}, "on_each_pair's_order": {"agree": 6, "disagree": 0}}, "PBEsol against r²SCAN": {"on_each_member's_sign": {"agree": 4, "disagree": 0}, "on_each_pair's_order": {"agree": 6, "disagree": 0}, "mean_difference": -20.5, "mean_absolute_difference_as_percent_of_the_mean_size": 24.1, "mean_absolute_difference_in_changes_between_members_as_percent_of_their_mean_size": 25.1}, "LAK against r²SCAN": {"on_each_member's_sign": {"agree": 4, "disagree": 0}, "on_each_pair's_order": {"agree": 6, "disagree": 0}, "mean_difference": 13.0, "mean_absolute_difference_as_percent_of_the_mean_size": 15.2, "mean_absolute_difference_in_changes_between_members_as_percent_of_their_mean_size": 15.9}}}, {"quantity": "the least work of separation that was found, with the foreign atoms free to take either face, in J/m²", "methods_and_checks": ["Plane-wave DFT, at 0 K, with the other methods as single points. A join with foreign atoms is in the lowest form that was found with the conductors' faces free to rearrange, and not as a process would leave it. Leads of one conductor are aligned or twinned, so their clean join has no ordinary grain boundary and little or no resistance, whereas two conductors' has its own. Its values can differ twofold between nearly tied forms, or between repeats. The work of separation is the least that was found for a cut at the join, with the foreign atoms free to take any place on either face, so a fast crack may need more. The leads' atoms only relax after each such move, though that can rebuild a face. None comes from or goes to the bulk on parting, so the faces keep any vacancies of the join. Works of adhesion missed our lab check, on 12 similar pairs, nearly all with Cu. Clean cells at 0 K differed from the measurements, most of which were made hot, by 99% of their size on average (10 too high)."], "members": [{"member": "about 3 O atoms per nm²", "note": "It has 3.5 per nm². From the bottom up, the repeat's layers of atoms around the O are 9 Al + 3 Sc / 9 Al + 3 Sc / 1 O / 9 Al + 3 Sc + 2 O (over 0.6 Å) / 9 Al + 3 Sc / 9 Al + 3 Sc, with 2.4, 0.8, 1.8, 2.4 and 2.4 Å between their mean heights. The plane there that the fewest bonds between the leads' atoms cross has 93% as many as in the lower crystal, counting a bond as fading from 2.98 to 3.32 Å.", "r²SCAN": 2.0, "PBEsol": 2.11, "RPBE": 1.54}, {"member": "about 7.5 O atoms per nm²", "note": "It has 8.1 per nm². From the bottom up, the repeat's layers of atoms around the O are 9 Al + 3 Sc / 9 Al + 4 O + 3 Sc (over 1.1 Å) / 9 Al + 3 O + 3 Sc (over 0.7 Å) / 9 Al + 3 Sc, with 2.6, 2.5 and 2.4 Å between their mean heights. The plane there that the fewest bonds between the leads' atoms cross has 70% as many as in the lower crystal, counting a bond as fading from 2.98 to 3.32 Å.", "r²SCAN": 1.39, "PBEsol": 1.49, "RPBE": 0.9}, {"member": "about 15 O atoms per nm²", "note": "It has 15.0 per nm². From the bottom up, the repeat's layers of atoms around the O are 9 Al + 3 Sc / 9 Al / 12 O / 3 Sc / 3 Sc / 1 O / 9 Al / 9 Al + 3 Sc, with 2.4, 0.9, 1.1, 0.7, 0.9, 0.8 and 2.3 Å between their mean heights. The plane there that the fewest bonds between the leads' atoms cross has 12% as many as in the lower crystal, counting a bond as fading from 2.98 to 3.32 Å. On parting, 4 Sc + 1 Al of the leads moved by over 1 Å (up to 2.1), and the work includes whatever that rebuilding gains.", "r²SCAN": 1.4, "PBEsol": 1.41, "RPBE": 0.92}, {"member": "about 28 O atoms per nm²", "note": "It has 27.7 per nm². From the bottom up, the repeat's layers of atoms around the O are 9 Al + 3 Sc / 9 Al / 3 O / 9 O / 3 Sc / 3 Sc / 9 O / 3 O / 9 Al / 9 Al + 3 Sc, with 2.4, 0.6, 0.5, 1.1, 0.5, 1.1, 0.5, 0.6 and 2.4 Å between their mean heights. The plane there that the fewest bonds between the leads' atoms cross has 14% as many as in the lower crystal, counting a bond as fading from 2.98 to 3.32 Å. On parting, 1 Al of the leads moved by over 1 Å (up to 1.9), and the work includes whatever that rebuilding gains.", "r²SCAN": 2.27, "PBEsol": 2.46, "RPBE": 1.76}], "agreement": {"margin": 0.05, "all methods": {"on_each_member's_sign": {"agree": 4, "disagree": 0}, "on_each_pair's_order": {"agree": 5, "disagree": 0, "too_close_to_tell": 1}}, "PBEsol against r²SCAN": {"on_each_member's_sign": {"agree": 4, "disagree": 0}, "on_each_pair's_order": {"agree": 5, "disagree": 0, "too_close_to_tell": 1}, "mean_difference": 0.102, "mean_absolute_difference_as_percent_of_the_mean_size": 5.8, "mean_absolute_difference_in_changes_between_members_as_percent_of_their_mean_size": 17.0}, "RPBE against r²SCAN": {"on_each_member's_sign": {"agree": 4, "disagree": 0}, "on_each_pair's_order": {"agree": 5, "disagree": 0, "too_close_to_tell": 1}, "mean_difference": -0.485, "mean_absolute_difference_as_percent_of_the_mean_size": 27.5, "mean_absolute_difference_in_changes_between_members_as_percent_of_their_mean_size": 4.9}}}]}